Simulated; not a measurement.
{"material": "Pd₅In₃ on AlGaN₂(000-1)", "family": "contacts to nitride semiconductors", "design": {"semiconductor": "AlGaN2", "face": "(000-1)", "contact": "Pd5In3"}, "name": "Pd₅In₃ on AlGaN₂(000-1)", "semiconductor": "AlGaN2", "semiconductor_face": "(000-1)", "contact": "Pd5In3", "contact_structure": "relaxed from COD 1539292", "contact_space_group": "Pbam", "spin": "none, so any magnetic order is left out", "terminating_element": null, "segregated_element": null, "method": "Periodic cells of alternating semiconductor and contact, each with two interfaces and its own orientation of the contact, which takes the strain. The learned potential PET-MAD chose each cell's endings and arrangement. Our DFT code then relaxed all but the semiconductor's middle in r²SCAN (PAW, 480 eV). A barrier joins r²SCAN's Fermi level to the bulk's HSE06 band edges through the electrostatic potential in that middle, with spin–orbit coupling in the valence edge. It is the named face's, and the interface energy is the mean of that face's and the opposite one's. The interface energy is against the bulk semiconductor and the strained contact, whose strain energy is the learned potential's, at the chemical potentials given, which are in the middle of any range that is left free, and against the pure element for any added atoms. That with no reservoir has each cell at the potentials that favour it least, of those that the two crystals allow with the difference between the two mixed elements held as given. A relaxation has settled once its forces are under 0.12 eV/Å and the next step promises under 0.03 eV, or once they are under 0.35 eV/Å and two steps have gained under 0.03 eV.", "check_against_measurements": {"summary": "This method failed its comparison with measurements on such contacts. Against published electron barriers of 13 contacts on GaN and AlN, it was 1.16 eV off (root mean square), though studies of n-type and p-type layers differ by more than that among themselves. Within one study, the difference between two contacts was 1.00 eV off, which is worse than the 0.42 eV of predicting none. AlGaN₂, BN, most compounds and interface energies are unchecked. That comparison came before the search was made to favour stoichiometric faces, and a rerun of most of its cases was still worse than predicting none. The calculated gaps of GaN and AlN are 3.15 and 5.61 eV, against a measured 3.43 (Liu et al., MRS Proceedings) and 6.02 (Physical Review B 82, 075208, 2010). So these values are this method's, and aren't known to be a real contact's.", "properties": {}}, "notes": ["with one cell, the barrier is that of the arrangement found, and another search could give a different one", "across this face the ordered alloy is a stack of pure planes, and each face is tried with only three of its four endings, so which parent compound's layer the contact meets, and a surplus of up to a plane, needn't be a preference", "on this polar face the barrier is rough, as the potential's slope in the semiconductor's middle is followed in a straight line to the face", "every interface is clean and at 0 K; the search lets the outer 3 to 4 Å of each crystal mix, which for a reactive metal can take up most or all of the contact, as that may be only 11 Å thick", "the search is short and can miss the lowest arrangement, and the barriers have no image lowering or band bending", "the k-mesh is shifted to leave out the zone's centre, so states at a band's very edge aren't sampled; a negative barrier means that the Fermi level lies in the band, and its size is rough", "VASP supplied the band edges' small steps from the k-mesh to the true extrema, and the spin–orbit shift", "the two mixed elements' chemical potentials differ as the energies of formation of AlN and GaN do, or as nearly as the contact allows", "in choosing the cells, any more or less N than a stoichiometric face has was priced at whichever end of the semiconductor's range of chemical potentials favours it least", "AlGaN₂ is an ordered crystal, which stands for the alloy with equal parts", "the search could add or remove outer atoms, so the element that meets the contact needn't be the one that usually ends this face"], "electron_barrier_eV": 3.04, "hole_barrier_eV": 1.14, "hse06_band_gap_eV": 4.18, "interface_energy_J_per_m2": 2.12, "interface_energy_with_no_reservoir_J_per_m2": 2.23, "values_are": "means over the cells", "cells_without_a_result": 0, "barrier_standard_error_eV": 0.27, "barrier_standard_error_is": "from the 0.27 eV by which such a contact's cells usually scatter", "chemical_potentials_against_the_elements_eV": {"Al": -2.6, "Ga": -0.65, "N": -0.65, "Pd": -0.47, "In": -0.78}, "cells": [{"contact_face": "(010)", "contact_strains_percent": [-1.2, -3.7], "area_angstrom2": 68.5, "formula": "Al40Ga32In33N72Pd57", "electron_barrier_eV": 3.04, "hole_barrier_eV": 1.14, "interface_energy_J_per_m2": 2.12, "rough_electron_barrier_at_the_opposite_face_eV": 1.33, "k_mesh": [6, 2, 1], "largest_force_eV_per_angstrom": 0.093, "relaxation_settled": true, "thickest_mixed_layer_angstrom": 0.0, "contact_atoms": 90, "contact_atoms_over_3.6_angstrom_from_the_semiconductors": 71, "structure_from_the_learned_potential": {"lattice_angstrom": [[4.718, 2.724, 0.0], [-6.291, 10.896, 0.0], [1.006, -0.701, 44.878]], "species": ["Pd", "In", "In", "In", "Pd", "Pd", "Pd", "Pd", "Pd", "In", "In", "In", "Pd", "Pd", "Pd", "Pd", "Pd", "Pd", "Al", "Al", "Al", "Al", "Al", "Al", "Al", "Al", "N", "N", "N", "N", "N", "N", "N", "N", "Ga", "Ga", "Ga", "Ga", "Ga", "Ga", "Ga", "Ga", "N", "N", "N", "N", "N", "N", "N", "N", "Al", "Al", "Al", "Al", "Al", "Al", "Al", "Al", "N", "N", "N", "N", "N", "N", "N", "N", "Ga", "Ga", "Ga", "Ga", "Ga", "Ga", "Ga", "Ga", "N", "N", "N", "N", "N", "N", "N", "N", "Al", "Al", "Al", "Al", "Al", "Al", "Al", "Al", "N", "N", "N", "N", "N", "N", "N", "N", "Ga", "Ga", "Ga", "Ga", "Ga", "Ga", "Ga", "Ga", "N", "N", "N", "N", "N", "N", "N", "N", "Al", "Al", "Al", "Al", "Al", "Al", "Al", "Al", "N", "N", "N", "N", "N", "N", "N", "N", "Ga", "Ga", "Ga", "Ga", "Ga", "Ga", "Ga", "Ga", "N", "N", "N", "N", "N", "N", "N", "N", "Al", "Al", "Al", "Al", "Al", "Al", "Al", "Al", "N", "N", "N", "N", "N", "N", "N", "N", "In", "In", "In", "Pd", "Pd", "Pd", "Pd", "Pd", "Pd", "In", "In", "In", "Pd", "Pd", "Pd", "Pd", "Pd", "Pd", "In", "In", "In", "Pd", "Pd", "Pd", "In", "In", "In", "Pd", "Pd", "Pd", "Pd", "Pd", "Pd", "In", "In", "In", "Pd", "Pd", "Pd", "Pd", "Pd", "Pd", "In", "In", "In", "Pd", "Pd", "Pd", "In", "In", "In", "Pd", "Pd", "Pd", "Pd", "Pd", "Pd", "In", "In", "In", "Pd", "Pd", "Pd", "Pd", "Pd", "Pd", "In", "In", "In", "Pd", "Pd", "Pd"], "cartesian_positions_angstrom": [[0.005, 7.33, -15.399], [-4.571, 9.641, -15.26], [-0.27, 2.204, -15.262], [-2.344, 5.973, -15.398], [2.098, 3.598, -15.316], [-2.177, 10.991, -15.307], [-2.202, 3.669, -14.062], [-4.266, 7.237, -14.043], [-0.036, 0.046, -13.446], [0.212, 5.06, -13.725], [-1.854, 8.631, -13.697], [2.352, 1.417, -13.483], [-4.04, 9.69, -12.567], [0.033, 2.652, -12.566], [0.355, 7.512, -12.539], [-2.007, 6.149, -12.589], [2.424, 4.031, -12.541], [-1.643, 11.078, -12.54], [-6.255, 10.909, -10.65], [-0.018, 5.504, -10.532], [-1.53, 8.117, -10.527], [-4.723, 8.184, -10.494], [-1.565, 2.711, -10.476], [1.558, 2.755, -10.466], [-3.129, 10.871, -10.46], [-3.152, 5.443, -10.41], [3.18, 3.607, -9.931], [-1.573, 11.838, -9.927], [1.584, 0.918, -9.959], [-3.109, 9.035, -9.933], [-0.019, 3.683, -9.924], [-0.013, 9.098, -9.917], [1.581, 6.336, -9.914], [-1.577, 6.347, -9.842], [1.568, 0.906, -7.954], [-3.138, 9.067, -7.923], [-0.005, 3.643, -7.918], [-0.01, 9.085, -7.912], [3.159, 3.621, -7.928], [1.572, 6.344, -7.91], [-1.572, 11.818, -7.926], [-1.572, 6.354, -7.871], [-3.147, 10.894, -7.307], [1.573, 2.722, -7.304], [-1.569, 2.716, -7.289], [0.01, 0.004, -7.283], [-4.72, 8.177, -7.288], [1.561, 8.165, -7.279], [-1.572, 8.175, -7.266], [0.004, 5.445, -7.263], [-0.0, 10.899, -5.375], [-3.146, 10.898, -5.386], [1.57, 8.169, -5.369], [-1.574, 8.176, -5.363], [3.149, 5.444, -5.375], [0.004, 5.444, -5.361], [0.004, 0.001, -5.375], [1.576, 2.72, -5.385], [-1.574, 11.803, -4.822], [-4.717, 11.803, -4.821], [0.0, 9.082, -4.815], [-3.148, 9.084, -4.818], [1.576, 6.353, -4.814], [-1.573, 6.355, -4.816], [3.145, 3.629, -4.821], [0.003, 3.626, -4.818], [-1.573, 11.804, -2.846], [-4.718, 11.804, -2.846], [0.0, 9.08, -2.846], [-3.145, 9.08, -2.846], [1.573, 6.356, -2.846], [-1.573, 6.356, -2.846], [3.145, 3.632, -2.846], [0.0, 3.632, -2.846], [0.0, 10.896, -2.178], [-3.145, 10.896, -2.178], [1.573, 8.172, -2.178], [-1.573, 8.172, -2.178], [3.145, 5.448, -2.178], [0.0, 5.448, -2.178], [0.0, 0.0, -2.178], [1.573, 2.724, -2.178], [0.0, 10.896, -0.286], [-3.145, 10.896, -0.286], [1.573, 8.172, -0.286], [-1.573, 8.172, -0.286], [3.145, 5.448, -0.286], [0.0, 5.448, -0.286], [0.0, 0.0, -0.286], [1.573, 2.724, -0.286], [-1.573, 11.804, 0.286], [-4.718, 11.804, 0.286], [0.0, 9.08, 0.286], [-3.145, 9.08, 0.286], [1.573, 6.356, 0.286], [-1.573, 6.356, 0.286], [3.145, 3.632, 0.286], [0.0, 3.632, 0.286], [-1.573, 11.804, 2.252], [-4.718, 11.804, 2.252], [0.0, 9.08, 2.252], [-3.145, 9.08, 2.252], [1.573, 6.356, 2.252], [-1.573, 6.356, 2.252], [3.145, 3.632, 2.252], [0.0, 3.632, 2.252], [0.0, 10.896, 2.919], [-3.145, 10.896, 2.919], [1.573, 8.172, 2.919], [-1.573, 8.172, 2.919], [3.145, 5.448, 2.919], [0.0, 5.448, 2.919], [0.0, 0.0, 2.919], [1.573, 2.724, 2.919], [0.002, 10.896, 4.821], [-3.146, 10.898, 4.812], [1.576, 8.17, 4.818], [-1.57, 8.17, 4.812], [3.145, 5.447, 4.821], [0.001, 5.447, 4.824], [0.0, 0.003, 4.818], [1.574, 2.725, 4.824], [-1.577, 11.805, 5.377], [-4.717, 11.802, 5.386], [0.0, 9.075, 5.377], [-3.138, 9.084, 5.376], [1.573, 6.357, 5.392], [-1.574, 6.358, 5.386], [3.147, 3.632, 5.393], [-0.003, 3.629, 5.386], [-3.119, 9.095, 7.339], [-1.582, 11.807, 7.342], [-0.003, 9.071, 7.342], [-1.575, 6.358, 7.358], [-4.718, 11.802, 7.358], [3.145, 3.631, 7.371], [1.572, 6.357, 7.37], [-0.01, 3.626, 7.361], [-4.703, 8.182, 7.933], [1.567, 2.722, 7.994], [-0.004, 5.445, 7.992], [-3.154, 5.46, 8.017], [-6.285, 10.884, 8.017], [-1.569, 8.17, 8.025], [3.136, 5.443, 8.033], [-3.146, 10.901, 8.025], [-4.661, 8.204, 9.792], [1.53, 2.732, 9.902], [-0.015, 5.408, 9.9], [-3.157, 5.508, 9.924], [-6.245, 10.855, 9.924], [-1.55, 2.736, 9.955], [-3.149, 10.915, 9.953], [-1.557, 8.159, 9.952], [-0.004, 3.631, 10.472], [3.153, 3.598, 10.418], [1.547, 6.379, 10.417], [-3.126, 9.091, 10.442], [-0.029, 9.151, 10.467], [-1.525, 11.743, 10.47], [1.568, 0.928, 10.46], [-1.557, 6.341, 10.46], [-0.991, 10.324, 12.212], [1.219, 6.699, 12.487], [3.265, 3.143, 12.486], [1.002, 1.578, 12.495], [-1.267, 5.518, 12.49], [-3.32, 8.976, 12.601], [0.852, 9.02, 13.796], [-1.195, 12.569, 13.799], [2.994, 5.354, 13.925], [0.556, 3.947, 13.898], [-3.588, 11.215, 14.051], [-1.514, 7.62, 14.046], [-1.393, 10.084, 15.187], [2.77, 2.82, 15.206], [0.688, 6.428, 15.205], [0.437, 1.454, 15.32], [-1.661, 5.089, 15.316], [-3.749, 8.725, 15.368], [0.815, 8.926, 16.523], [-1.292, 12.574, 16.525], [2.896, 5.297, 16.602], [-1.483, 7.608, 16.864], [-3.583, 11.244, 16.868], [0.595, 3.968, 16.812], [-3.468, 8.885, 18.161], [0.72, 1.625, 18.145], [-1.372, 5.248, 18.142], [-1.103, 10.249, 18.114], [3.079, 2.975, 18.132], [0.977, 6.614, 18.132], [-3.362, 6.52, 19.43], [-5.463, 10.16, 19.43], [-1.269, 2.893, 19.442], [-0.942, 7.923, 19.77], [-3.036, 11.552, 19.77], [1.154, 4.29, 19.766], [-3.18, 9.048, 20.954], [1.013, 1.788, 20.948], [-1.084, 5.416, 20.947], [-0.821, 10.411, 21.04], [3.371, 3.15, 21.046], [1.274, 6.779, 21.049], [-3.3, 6.555, 22.23], [-5.398, 10.191, 22.226], [-1.206, 2.928, 22.236], [-1.003, 7.879, 22.57], [-3.101, 11.516, 22.569], [1.089, 4.256, 22.571], [-1.114, 10.235, 23.848], [3.073, 2.981, 23.85], [0.982, 6.61, 23.861], [-3.47, 8.874, 23.858], [0.718, 1.619, 23.858], [-1.376, 5.248, 23.859], [0.866, 8.967, 25.145], [-1.228, 12.596, 25.115], [2.967, 5.33, 25.146], [-1.555, 7.566, 25.499], [-3.65, 11.198, 25.468], [0.542, 3.933, 25.498], [-1.411, 10.072, 26.653], [2.784, 2.804, 26.652], [0.672, 6.43, 26.656], [-3.774, 8.714, 26.764], [0.428, 1.434, 26.765], [-1.692, 5.064, 26.748], [0.794, 8.956, 27.956], [-1.299, 12.552, 27.909], [2.921, 5.272, 27.955], [-1.53, 7.664, 28.323], [-3.592, 11.227, 28.266], [0.64, 3.906, 28.32]]}, "structure_relaxed_in_r2scan": {"lattice_angstrom": [[4.718, 2.724, 0.0], [-6.291, 10.896, 0.0], [1.054, -0.664, 44.867]], "species": ["Pd", "In", "In", "In", "Pd", "Pd", "Pd", "Pd", "Pd", "In", "In", "In", "Pd", "Pd", "Pd", "Pd", "Pd", "Pd", "Al", "Al", "Al", "Al", "Al", "Al", "Al", "Al", "N", "N", "N", "N", "N", "N", "N", "N", "Ga", "Ga", "Ga", "Ga", "Ga", "Ga", "Ga", "Ga", "N", "N", "N", "N", "N", "N", "N", "N", "Al", "Al", "Al", "Al", "Al", "Al", "Al", "Al", "N", "N", "N", "N", "N", "N", "N", "N", "Ga", "Ga", "Ga", "Ga", "Ga", "Ga", "Ga", "Ga", "N", "N", "N", "N", "N", "N", "N", "N", "Al", "Al", "Al", "Al", "Al", "Al", "Al", "Al", "N", "N", "N", "N", "N", "N", "N", "N", "Ga", "Ga", "Ga", "Ga", "Ga", "Ga", "Ga", "Ga", "N", "N", "N", "N", "N", "N", "N", "N", "Al", "Al", "Al", "Al", "Al", "Al", "Al", "Al", "N", "N", "N", "N", "N", "N", "N", "N", "Ga", "Ga", "Ga", "Ga", "Ga", "Ga", "Ga", "Ga", "N", "N", "N", "N", "N", "N", "N", "N", "Al", "Al", "Al", "Al", "Al", "Al", "Al", "Al", "N", "N", "N", "N", "N", "N", "N", "N", "In", "In", "In", "Pd", "Pd", "Pd", "Pd", "Pd", "Pd", "In", "In", "In", "Pd", "Pd", "Pd", "Pd", "Pd", "Pd", "In", "In", "In", "Pd", "Pd", "Pd", "In", "In", "In", "Pd", "Pd", "Pd", "Pd", "Pd", "Pd", "In", "In", "In", "Pd", "Pd", "Pd", "Pd", "Pd", "Pd", "In", "In", "In", "Pd", "Pd", "Pd", "In", "In", "In", "Pd", "Pd", "Pd", "Pd", "Pd", "Pd", "In", "In", "In", "Pd", "Pd", "Pd", "Pd", "Pd", "Pd", "In", "In", "In", "Pd", "Pd", "Pd"], "cartesian_positions_angstrom": [[-0.007, 7.313, -15.447], [-4.615, 9.63, -15.258], [-0.294, 2.163, -15.258], [-2.345, 5.962, -15.413], [2.057, 3.568, -15.349], [-2.221, 10.964, -15.343], [-2.189, 3.667, -14.088], [-4.249, 7.24, -14.078], [-0.004, 0.055, -13.407], [0.218, 5.068, -13.712], [-1.835, 8.626, -13.698], [2.372, 1.421, -13.437], [-3.997, 9.689, -12.596], [0.058, 2.672, -12.59], [0.371, 7.52, -12.584], [-2.002, 6.152, -12.621], [2.451, 4.049, -12.575], [-1.602, 11.078, -12.575], [-6.254, 10.917, -10.636], [-0.016, 5.506, -10.527], [-1.53, 8.125, -10.528], [-4.725, 8.188, -10.508], [-1.567, 2.712, -10.495], [1.563, 2.763, -10.479], [-3.122, 10.874, -10.478], [-3.157, 5.444, -10.443], [3.182, 3.615, -9.914], [-1.569, 11.844, -9.914], [1.592, 0.924, -9.948], [-3.11, 9.039, -9.921], [-0.02, 3.684, -9.914], [-0.01, 9.101, -9.91], [1.582, 6.342, -9.906], [-1.58, 6.349, -9.848], [1.571, 0.909, -7.965], [-3.14, 9.069, -7.936], [-0.008, 3.643, -7.93], [-0.01, 9.086, -7.927], [3.158, 3.624, -7.936], [1.571, 6.347, -7.924], [-1.573, 11.819, -7.937], [-1.577, 6.354, -7.89], [-3.146, 10.895, -7.301], [1.571, 2.725, -7.298], [-1.571, 2.719, -7.284], [0.01, 0.006, -7.279], [-4.722, 8.178, -7.284], [1.559, 8.166, -7.276], [-1.573, 8.174, -7.266], [0.001, 5.448, -7.263], [-0.002, 10.899, -5.379], [-3.147, 10.898, -5.389], [1.568, 8.17, -5.372], [-1.575, 8.176, -5.368], [3.146, 5.445, -5.378], [0.002, 5.446, -5.366], [0.003, 0.002, -5.378], [1.574, 2.722, -5.387], [-1.575, 11.805, -4.82], [-4.716, 11.805, -4.819], [-0.001, 9.083, -4.814], [-3.148, 9.084, -4.818], [1.574, 6.355, -4.814], [-1.575, 6.356, -4.816], [3.145, 3.63, -4.82], [0.001, 3.628, -4.817], [-1.573, 11.804, -2.846], [-4.718, 11.804, -2.846], [0.0, 9.08, -2.846], [-3.145, 9.08, -2.846], [1.573, 6.356, -2.846], [-1.573, 6.356, -2.846], [3.145, 3.632, -2.846], [0.0, 3.632, -2.846], [0.0, 10.896, -2.178], [-3.145, 10.896, -2.178], [1.573, 8.172, -2.178], [-1.573, 8.172, -2.178], [3.145, 5.448, -2.178], [0.0, 5.448, -2.178], [0.0, 0.0, -2.178], [1.573, 2.724, -2.178], [0.0, 10.896, -0.286], [-3.145, 10.896, -0.286], [1.573, 8.172, -0.286], [-1.573, 8.172, -0.286], [3.145, 5.448, -0.286], [0.0, 5.448, -0.286], [0.0, 0.0, -0.286], [1.573, 2.724, -0.286], [-1.573, 11.804, 0.286], [-4.718, 11.804, 0.286], [0.0, 9.08, 0.286], [-3.145, 9.08, 0.286], [1.573, 6.356, 0.286], [-1.573, 6.356, 0.286], [3.145, 3.632, 0.286], [0.0, 3.632, 0.286], [-1.573, 11.804, 2.252], [-4.718, 11.804, 2.252], [0.0, 9.08, 2.252], [-3.145, 9.08, 2.252], [1.573, 6.356, 2.252], [-1.573, 6.356, 2.252], [3.145, 3.632, 2.252], [0.0, 3.632, 2.252], [0.0, 10.896, 2.919], [-3.145, 10.896, 2.919], [1.573, 8.172, 2.919], [-1.573, 8.172, 2.919], [3.145, 5.448, 2.919], [0.0, 5.448, 2.919], [0.0, 0.0, 2.919], [1.573, 2.724, 2.919], [-0.001, 10.895, 4.821], [-3.149, 10.896, 4.812], [1.571, 8.168, 4.817], [-1.574, 8.168, 4.812], [3.141, 5.446, 4.82], [-0.003, 5.445, 4.824], [-0.005, 0.0, 4.817], [1.57, 2.723, 4.824], [-1.579, 11.803, 5.377], [-4.722, 11.799, 5.384], [-0.004, 9.074, 5.377], [-3.141, 9.083, 5.376], [1.57, 6.356, 5.391], [-1.578, 6.355, 5.384], [3.144, 3.63, 5.391], [-0.007, 3.627, 5.385], [-3.127, 9.09, 7.34], [-1.59, 11.801, 7.34], [-0.011, 9.065, 7.34], [-1.583, 6.354, 7.354], [-4.725, 11.795, 7.354], [3.14, 3.626, 7.368], [1.565, 6.354, 7.367], [-0.018, 3.621, 7.357], [-4.711, 8.176, 7.936], [1.561, 2.717, 7.991], [-0.011, 5.441, 7.99], [-3.161, 5.456, 8.019], [-6.29, 10.878, 8.018], [-1.576, 8.163, 8.024], [3.129, 5.438, 8.033], [-3.155, 10.897, 8.024], [-4.675, 8.196, 9.794], [1.521, 2.719, 9.89], [-0.03, 5.405, 9.89], [-3.169, 5.501, 9.925], [-6.256, 10.847, 9.924], [-1.569, 2.725, 9.956], [-3.164, 10.907, 9.949], [-1.572, 8.149, 9.949], [-0.019, 3.621, 10.451], [3.139, 3.584, 10.418], [1.529, 6.373, 10.417], [-3.14, 9.082, 10.443], [-0.046, 9.142, 10.472], [-1.541, 11.732, 10.473], [1.55, 0.925, 10.475], [-1.569, 6.326, 10.475], [-0.994, 10.318, 12.223], [1.178, 6.68, 12.486], [3.233, 3.12, 12.486], [0.953, 1.605, 12.5], [-1.274, 5.463, 12.498], [-3.324, 8.971, 12.596], [0.858, 9.017, 13.785], [-1.195, 12.57, 13.788], [3.02, 5.369, 13.885], [0.576, 3.96, 13.964], [-3.605, 11.219, 14.044], [-1.517, 7.603, 14.044], [-1.39, 10.087, 15.182], [2.796, 2.826, 15.212], [0.705, 6.448, 15.209], [0.458, 1.468, 15.359], [-1.64, 5.101, 15.361], [-3.732, 8.735, 15.389], [0.822, 8.946, 16.514], [-1.273, 12.572, 16.516], [2.915, 5.308, 16.577], [-1.469, 7.616, 16.868], [-3.57, 11.253, 16.866], [0.616, 3.981, 16.845], [-3.445, 8.9, 18.156], [0.739, 1.63, 18.144], [-1.356, 5.263, 18.146], [-1.085, 10.262, 18.115], [3.099, 2.987, 18.12], [0.999, 6.63, 18.115], [-3.339, 6.539, 19.422], [-5.436, 10.172, 19.425], [-1.246, 2.904, 19.43], [-0.918, 7.939, 19.763], [-3.012, 11.567, 19.758], [1.177, 4.303, 19.761], [-3.172, 9.056, 20.94], [1.02, 1.791, 20.93], [-1.079, 5.421, 20.932], [-0.812, 10.417, 21.039], [3.377, 3.154, 21.04], [1.28, 6.782, 21.04], [-3.286, 6.563, 22.224], [-5.386, 10.2, 22.224], [-1.19, 2.939, 22.229], [-0.991, 7.886, 22.567], [-3.092, 11.522, 22.563], [1.102, 4.265, 22.568], [-1.107, 10.238, 23.826], [3.081, 2.987, 23.828], [0.99, 6.615, 23.838], [-3.465, 8.876, 23.836], [0.722, 1.624, 23.835], [-1.37, 5.255, 23.844], [0.868, 8.968, 25.13], [-1.227, 12.596, 25.098], [2.966, 5.334, 25.127], [-1.56, 7.565, 25.496], [-3.654, 11.197, 25.45], [0.538, 3.93, 25.493], [-1.404, 10.079, 26.599], [2.797, 2.809, 26.597], [0.683, 6.437, 26.596], [-3.776, 8.721, 26.753], [0.435, 1.434, 26.754], [-1.687, 5.07, 26.75], [0.792, 8.968, 27.953], [-1.301, 12.555, 27.908], [2.933, 5.268, 27.95], [-1.53, 7.68, 28.308], [-3.589, 11.231, 28.232], [0.656, 3.901, 28.305]]}}], "notes_on_the_results": {"notes": ["the search could add or remove atoms at the chemical potentials given, as if from a reservoir, and the interface energy includes what that gained; had the two crystals been their only source, with pure elements left over or the alloy's proportions shifted, the same cells would give 2.23 J/m², or less if those elements reacted in turn"]}, "run_times": ["structure search with the learned potential PET-MAD (234 atoms): 1,206 s on 16 vCPUs (AMD EPYC).", "r²SCAN relaxation in our DFT code (234 atoms): 913 s on 16 vCPUs (AMD EPYC).", "r²SCAN single point in our DFT code (234 atoms): 1,100 s on 60 vCPUs (Intel Xeon)."]}